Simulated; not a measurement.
{"formula": "CaAuF4", "space_group": "I4/mcm", "property": "band gap and magnetic moments under pressure", "method": {"name": "r²SCAN, from cells of slightly less and more volume with the shape and atoms relaxed, at 0 K", "program": "dft", "known_error": "In our tests of r²SCAN on nine mostly stiff crystals without moments, the gap's dE/d ln V was on average 1.0 eV from the measured one and its dE/dP 7 meV per GPa, though a soft crystal's error per GPa can be many times that, and those tests say nothing of a magnet's slopes."}, "notes": ["The slopes leave out spin–orbit coupling, which can change them.", "The remaining notes are on the crystal's structure and ground state.", "With spin–orbit coupling a gap in r²SCAN is usually too narrow, so it needn't be nearer the real one than the gap without.", "r²SCAN can choose the wrong magnetic order, or give one to a crystal that really has none."], "caution": "Some of these results are doubtful; see the notes after them.", "values": {"gap_slope_with_pressure_meV_per_GPa": 2.5, "gap_slope_with_log_volume_eV": -0.2, "least_direct_gap_slope_with_log_volume_eV": -0.26, "log_moment_slope_with_log_volume": 0.06, "hydrostatic_bulk_modulus_GPa": 80.8}, "structure": {"cell": {"a": 5.525, "c": 11.099}, "sites": [["Ca", "4a", 0, 0, 0.25], ["Au", "4d", 0, 0.5, 0], ["F", "16l", 0.1859, 0.6859, 0.1388]], "relaxed_in": "r²SCAN", "starting_structure": "a calculated one from the Alexandria database"}, "ground_state": {"method": "r²SCAN", "program": "dft", "energy_above_hull_meV_per_atom": 63, "band_gap_eV": 1.51, "band_gap_with_spin_orbit_eV": 1.4, "magnetic_order": "antiferromagnetic"}, "notes_on_the_results": {"notes": ["With 2% less and more volume (steps of 0.02 in ln V), and the shape and atoms relaxed, in the same magnetic order, the pressure changes by +1.70 and −1.54 GPa, which is a bulk modulus of 80.8 GPa. Each 1% of volume changes a by 0.42% and c by 0.16%.", "The r²SCAN gap changes by +4 meV when squeezed and by −4 meV when stretched, so dE/d ln V is −0.20 eV and dE/dP is 2.5 meV per GPa.", "The least direct gap changes by +5 meV when squeezed and by −5 meV when stretched, so its dE/d ln V is −0.26 eV and its dE/dP is 3.2 meV per GPa.", "The integral of the spin density's size, which is 0.19 μB per atom, changes by −0.13% when squeezed and by +0.13% when stretched, so d ln m/d ln V is 0.06.", "A slope of under 1 eV in the volume is within the method's error, so even its sign is unsure.", "The remaining notes are on the crystal's structure and ground state.", "Without a U, the gap in r²SCAN of a compound with moments on an open d shell can be several times too narrow."]}, "run_times": {"this_property": ["r²SCAN relaxation in a fixed cell, 5 runs (24 atoms, 128 k-points, spin-polarised): from 16 s (2 steps) to 27 s (4 steps) on 16 vCPUs (AMD EPYC), summing to 97 s.", "r²SCAN single point with band energies, 3 runs (24 atoms, 128 k-points, bands at 18 k-points, spin-polarised): 16 to 20 s each on 16 vCPUs (AMD EPYC), summing to 53 s.", "Together these used 40 vCPU-minutes."]}}